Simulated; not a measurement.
{"formula": "NaI3O8", "space_group": "P-4", "property": "orbital make-up of the electronic states", "method": {"name": "r²SCAN, with Löwdin's projections of the states", "program": "our DFT code", "known_error": "In our tests on 61 crystals, our DFT code and VASP agreed within 0.05 eV on a centre and 1 point on a share nine times in ten, but another choice of orbitals often changes a share by 10 to 60% of itself, and typically moves a centre by 0.1 eV, or by 0.3 for an early metal's d and 0.7 for a metal's p."}, "notes": ["Our DFT code projects the states on free atoms' orbitals, made orthogonal by Löwdin's method, and our own script averages over energy, so counts and shares are approximate.", "A shell's centre is the mean energy of the middle 80% of its filled states, over all its element's atoms, and its marks are the means around their 10% and 90% points. Its count includes its share of the bonds, so a formally empty shell has one too.", "What a shell has below the lowest energy that is counted, as in the 2s bands of N, O and F, is left out, so its count can be short.", "Energies are from the valence-band top, and states are counted down to −12 eV. A shell may have gaps between its marks, so its centre is a mean and needn't be a level. Weight in a distant band can pull a mark far out, and the centre too.", "The shares of the highest filled and the lowest empty state are means over any states that are degenerate with them. Those within 0.3 eV can differ, since a flatter band nearby can outweigh that state.", "The rest of the states lies in shells that aren't named, such as most elements' outer s, or in no orbital, as between the atoms. Most metals' empty p shells aren't projected on, so their neighbours' counts and shares take in part of that weight.", "These states are calculated without spin–orbit coupling, which would split I 5p.", "The remaining notes are on the crystal's structure and ground state.", "The gap in r²SCAN is typically 20 to 30% too narrow, by our tests."], "values": {"filled_shells": {"I 5p": {"electrons_per_atom": 2.2, "centre_eV": -4.93, "lower_mark_eV": -7.5, "upper_mark_eV": -2.0}, "O 2p": {"electrons_per_atom": 4.9, "centre_eV": -2.16, "lower_mark_eV": -5.6, "upper_mark_eV": -0.5}}, "shares_within_0.3_eV_of_the_valence_band_top_percent": {"O 2p": 84, "I 5p": 6, "the rest": 10}, "shares_within_0.3_eV_of_the_conduction_band_bottom_percent": {"I 5p": 54, "O 2p": 28, "the rest": 17}, "shares_of_the_highest_filled_state_percent": {"O 2p": 85, "I 5p": 5, "the rest": 10}, "shares_of_the_lowest_empty_state_percent": {"I 5p": 53, "O 2p": 27, "the rest": 19}}, "structure": {"cell": {"a": 8.15, "c": 5.766}, "sites": [["Na", "1a", 0, 0, 0], ["Na", "1c", 0.5, 0.5, 0], ["I", "2g", 0, 0.5, 0.1059], ["I", "4h", 0.23, 0.2482, 0.613], ["O", "4h", 0.0133, 0.2257, 0.6583], ["O", "4h", 0.0891, 0.7343, 0.1412], ["O", "4h", 0.1675, 0.4472, 0.3017], ["O", "4h", 0.2682, 0.4272, 0.7873]], "relaxed_in": "r²SCAN", "starting_structure": "a calculated one from the Materials Project"}, "ground_state": {"method": "r²SCAN", "program": "our DFT code", "energy_above_hull_meV_per_atom": 0, "magnetic_order": "none"}, "run_times": {"this_property": ["Our DFT code, r²SCAN single point with density of states (24 atoms, 45 k-points, 490-point k-mesh for the density of states): 51 s on 16 vCPUs (AMD EPYC)."]}}